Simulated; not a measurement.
{"formula": "Ca8Ru3N8", "space_group": "C2/m", "property": "refractive index and optical absorption", "method": {"name": "r²SCAN by independent particles, moved to HSE06's gap, without excitons, local fields, phonons or spin–orbit coupling", "program": "dft", "known_error": "Our tests don't cover a spectrum that fails its checks."}, "notes": ["The remaining notes are on the crystal's structure and ground state.", "r²SCAN can choose the wrong magnetic order, or give one to a crystal that really has none."], "caution": "Some of these results are doubtful; see the notes after them.", "values": {"refractive_index_at_589_nm": null, "onset_of_direct_absorption_at_1_per_μm_eV": null}, "structure": {"cell": {"a": 17.967, "b": 4.964, "c": 7.23, "beta": 104.99}, "sites": [["Ca", "4i", 0.0998, 0, 0.4661], ["Ca", "4i", 0.1643, 0, 0.9732], ["Ca", "4i", 0.3017, 0, 0.6958], ["Ca", "4i", 0.4773, 0, 0.2556], ["Ru", "2a", 0, 0, 0], ["Ru", "4i", 0.3121, 0, 0.287], ["N", "4i", 0.0261, 0, 0.7742], ["N", "4i", 0.2144, 0, 0.3292], ["N", "4i", 0.3288, 0, 0.0494], ["N", "4i", 0.4016, 0, 0.5077]], "relaxed_in": "r²SCAN", "starting_structure": "a guess, made by putting other elements into a known structure and scaling its cell"}, "ground_state": {"method": "r²SCAN", "program": "dft", "energy_above_hull_meV_per_atom": 52, "magnetic_order": "antiferromagnetic"}, "notes_on_the_results": {"notes": ["The unshifted direct gap is under 0.15 eV. The dipoles grow as one over that gap, and a shift doesn't shrink them, so the absorption near the edge can be far too high. So none of the figures in these notes is given as a value.", "Optical spectrum by independent particles, in the DFT code with r²SCAN, without excitons, local fields, phonons or spin–orbit coupling. Every transition is moved up by 0.64 eV, which makes the least direct gap 0.76 eV, as in HSE06. The band gap in HSE06 is 0.72 eV, and without phonons nothing is absorbed between the two.", "The transition across r²SCAN's least direct gap is forbidden or nearly so: its Kane energy 2|p|²/m is under 0.01 eV. The first one at that point whose mean Kane energy is 1 eV or more lies 2.14 eV higher.", "Averaged over polarisations, absorption reaches 1 per μm (10⁴ cm⁻¹) at 0.77 eV, which is 0.06 eV above the band gap of 0.72 eV, and 10 per μm at 0.91 eV. At 589 nm (2.10 eV) it is 11 per μm.", "The polarisations' onsets lie close together: their spread, from where one reaches 1 per μm to where all do, is 0.05 eV.", "Up to 8 eV, the mean ε₂, smoothed by 0.1 eV, has peaks of 12 at 1.0 eV, 7.8 at 3.5 eV, 8.8 at 4.7 eV and 4.9 at 7.0 eV.", "With the ions held, the mean permittivity is 11.63 in the static limit, for a long-wave index of 3.41 and a birefringence of 0.423. At 589 nm the mean refractive index is 2.39 (2.15 nearly perpendicular to the ac plane, 2.41 at 52° from a and 2.58 at 37° from c), with a birefringence of 0.430. That photon's energy lies above the direct gap, so the index there is the real part of a complex one, and can change fast with the wavelength. The mean index rises by 0.5819 from 656 to 486 nm, for an Abbe number of 2.4, which doesn't count, since the crystal absorbs at or near those wavelengths.", "Sunlight (AM1.5G) offers 59.8 mA/cm² above the band gap of 0.72 eV, of which a film 500 nm thick on a mirror, with no reflection at its front, absorbs 56.1. With only the radiative loss of a perfect absorber with that gap, the film's efficiency would be 22.6%.", "The shift exceeds the gap that it corrects, so the strength of the absorption near the edge is uncertain. In a magnet one shift for all transitions is crude, and those within an ion's own shell, which colour many such crystals, are missing. Its magnetic order, with its orbitals, has less symmetry than the given structure, and so adds to any difference between polarisations. Domains, or warmth, would average that part out.", "HSE06 can hold up moments and open a false gap in a compound of a 4d or 5d metal that is really a metal, as many ruthenates and molybdates are.", "The remaining notes are on the crystal's structure and ground state.", "Calculated moments can open a gap as narrow as this crystal's in one that is really a metal, as r²SCAN's do in TaSe₂, though a real gap may also be wider.", "The ground state leaves out spin–orbit coupling, which is strong on Ru, and can change or remove the moments, and with them the order and any gap."]}, "run_times": {"this_property": ["HSE06 single point with band energies, 5 runs (38 atoms, 12 k-points, spin-polarised): from 74 s (bands at 6 k-points) to 1.9 min (bands at 15 k-points) on 32 vCPUs, summing to 8.4 min.", "PBEsol+U single point, 3 runs (38 atoms, 6 k-points, spin-polarised): 20 to 22 s each on 4 vCPUs (AMD EPYC), summing to 63 s.", "PBEsol+U search for the lowest filling of the orbitals (38 atoms, 6 k-points, spin-polarised, light settings): 16 min on 4 vCPUs (AMD EPYC).", "r²SCAN single point with independent-particle optics (38 atoms, 168 k-points, 404 bands, k·p interpolation between the k-points, spin-polarised): 11 min on 16 vCPUs (AMD EPYC).", "r²SCAN single point with independent-particle optics (38 atoms, 168 k-points, 1 k-point for the optics, 155 empty bands, spin-polarised): 11 min on 16 vCPUs (AMD EPYC).", "Together these used 11 vCPU-hours."]}}